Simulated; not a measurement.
{"molecule": "Ru(acac)", "what": "The cross section and rate for the ionisation of (acetylacetonato)ruthenium by electrons, with its polarisability, in the gas", "formula": "C5H7O2Ru", "ligands": {"acac": "acetylacetonato"}, "about": "Each species is calculated as one molecule in vacuum, in its lowest form found. Molecules are chosen to fill series, and some have never been made.", "series": ["The ions of M(acac), in the gas", "The ions of RuX, in the gas", "The ions of Ru(acac)ₙ, in the gas", "The ions of Ru(acac)(CO)ₙ, in the gas"], "method": {"structure": "The lowest form found of the neutral, a doublet, from starts that the learned potential OrbMol-v2 proposed. It was relaxed in ωB97X-D3(BJ), in PySCF.", "cross_section": "The binary-encounter-Bethe (BEB) model of Kim and Rudd (Phys. Rev. A 50, 3954), a formula with no fitted constant, on the binding and kinetic energies of Hartree–Fock orbitals from PySCF 2.15.1. Those are in def2-TZVP. The level with the largest share (87%) of the orbital that ωB97X-D3(BJ)'s ion lacks is moved to ωB97M-V's vertical ionisation energy, as is any that lies above that, and the others keep Hartree–Fock's energies, which are often too deep. The rates depend strongly on those levels, so they're rougher than the peak. It's the total over all the ions that a collision gives, but leaves out excitation followed by autoionisation. Orbitals of like energies are listed together. Atoms beyond Ne have that basis uncontracted, and SBKJC core potentials, after Huo and Kim (Chem. Phys. Lett. 319, 576). Ionisation from those cores is left out.", "on_G₀W₀'s_levels": "The same sum, on ωB97X-D3(BJ)'s orbitals in that basis, with their binding energies from PySCF's G₀W₀ (density-fitted, by analytic continuation), and with no level moved. Each estimates a band of the photoelectron spectrum, without spin–orbit coupling, though beyond about 20 eV a real band often breaks up into satellites. Levels that DFT puts deeper than 40 eV only keep DFT's energies, and are marked so. A level's make-up is Löwdin's, in the free atoms' orbitals. Each spin has levels of its own, which only roughly stand for the ion's multiplets.", "dipole_and_polarisability": "ωB97M-V without its VV10 term, in PySCF, with all electrons in x2c-TZVPPall and diffuse functions. The polarisability is the electronic part alone, from the dipole in small static fields."}, "checks_against_measurements": ["On 1 measured peak cross section of a transition metal's compound, BEB on Hartree–Fock's levels is off by 0.30 Å² (2.0%), but that is too few to judge. BEB on G₀W₀'s levels is off by 9.7%.", "The rates, and the cross sections away from the peak, aren't checked.", "On 23 measured first photoelectron bands of transition metals' compounds (mostly closed shells), G₀W₀ is off by a mean of 0.25 eV (2.6%) and at most 0.7 eV, which passes the limit of 5% that was set beforehand. Their deeper levels aren't checked.", "On 16 measured polarisabilities (of hydrides, halides, three metallocenes and OsO4), ωB97M-V is off by a mean of 0.31 Å³ (3.6%), which passes the limit of 6% that was set beforehand, as do its trends. It had no case like this one, so this counts as unchecked."], "doubts": ["Some of these results are doubtful; see the notes after them."], "vertical_ionisation_energy_eV": {"ωB97M-V": 6.6, "PBE0-D3(BJ)": 6.47, "r²SCAN-D4": 6.45, "B2GP-PLYP-D3(BJ)": 6.57, "CCSD(T)": 6.59}, "Hartree–Fock_orbitals_[binding_eV,kinetic_eV,electrons]": [[8.0, 61.4, 1, "moved to the ionisation energy"], [8.2, 66.8, 1], [8.3, 56.5, 1], [8.6, 68.4, 2], [8.9, 61.3, 1], [9.2, 42.3, 1], [9.3, 71.9, 1], [9.4, 47.0, 1], [11.8, 57.1, 2], [12.6, 57.3, 2], [13.8, 46.7, 2], [14.1, 39.4, 2], [14.6, 32.9, 2], [15.0, 41.6, 2], [15.1, 30.1, 2], [16.0, 31.2, 2], [16.1, 48.4, 2], [16.4, 31.6, 2], [17.7, 36.9, 2], [18.3, 49.7, 2], [19.7, 53.7, 2], [21.7, 47.0, 2], [25.7, 37.6, 2], [27.3, 40.0, 2], [28.6, 44.5, 2], [37.0, 70.5, 4], [55.7, 60.2, 1], [57.3, 59.5, 3], [58.6, 59.4, 2], [84.7, 36.9, 2], [306.3, 435.9, 10], [558.8, 794.4, 4]], "BEB_cross_section_Å²": {"8 eV": 0.155, "10 eV": 0.951, "12 eV": 2.11, "15 eV": 4.01, "20 eV": 8.05, "30 eV": 14.1, "50 eV": 19.4, "70 eV": 20.8, "100 eV": 20.5, "200 eV": 16.8, "500 eV": 10.1, "1000 eV": 6.19}, "its_peak": {"eV": 79, "Å²": 20.9}, "BEB_rate_coefficient_for_Maxwellian_electrons_m³_per_s": {"kT = 2 eV": {"value": 1.2e-15, "with_the_methods'_highest_and_lowest_ionisation_energies": [1.2e-15, 1.2e-15]}, "kT = 3 eV": {"value": 6.5e-15, "with_the_methods'_highest_and_lowest_ionisation_energies": [6.5e-15, 6.7e-15]}, "kT = 5 eV": {"value": 3.3e-14, "with_the_methods'_highest_and_lowest_ionisation_energies": [3.3e-14, 3.4e-14]}, "kT = 10 eV": {"value": 1.5e-13, "with_the_methods'_highest_and_lowest_ionisation_energies": [1.5e-13, 1.5e-13]}}, "on_G₀W₀'s_levels": {"G₀W₀_levels_[binding_eV,kinetic_eV,electrons,make-up]": [[6.6, 64.2, 2, "85% Ru 4d"], [6.8, 68.8, 1, "89% Ru 4d"], [7.0, 64.5, 2, "84% Ru 4d"], [7.4, 65.2, 2, "84% Ru 4d"], [8.8, 42.1, 2, "59% C 2p, 22% O 2p"], [10.5, 59.1, 2, "48% O 2p, 36% C 2p"], [10.9, 59.7, 2, "64% O 2p"], [12.5, 47.4, 2, "51% O 2p, 27% C 2p"], [13.0, 39.3, 2, "41% C 2p, 32% O 2p"], [13.6, 34.7, 2, "54% C 2p, 33% H 1s"], [13.7, 42.8, 2, "48% C 2p, 23% H 1s"], [14.2, 30.9, 2, "54% C 2p, 34% H 1s"], [14.4, 48.1, 2, "47% C 2p, 40% O 2p"], [14.9, 32.1, 4, "57% C 2p, 21% O 2p"], [15.9, 36.0, 2, "57% C 2p"], [16.4, 50.4, 2, "42% O 2p, 39% C 2p"], [17.5, 54.9, 2, "43% O 2p"], [19.1, 47.7, 2, "38% C 2p, 27% C 2s"], [22.4, 38.6, 2, "44% C 2s, 30% C 2p"], [23.7, 41.0, 2, "48% C 2s, 21% H 1s"], [24.4, 45.3, 2, "54% C 2s, 21% C 2p"], [31.3, 71.4, 4, "58% O 2s"], [50.6, 60.1, 3, "99% Ru 4p", "DFT's"], [51.5, 60.0, 3, "99% Ru 4p", "DFT's"], [74.5, 37.3, 2, "99% Ru 4s", "DFT's"], [280.2, 435.5, 10, "99% C 1s", "DFT's"], [523.0, 793.8, 4, "100% O 1s", "DFT's"]], "BEB_cross_section_Å²": {"8 eV": 0.68, "10 eV": 2.18, "12 eV": 3.81, "15 eV": 6.52, "20 eV": 11.6, "30 eV": 18.5, "50 eV": 24.1, "70 eV": 25.3, "100 eV": 24.6, "200 eV": 19.8, "500 eV": 11.8, "1000 eV": 7.17}, "its_peak": {"eV": 74, "Å²": 25.3}, "BEB_rate_coefficient_for_Maxwellian_electrons_m³_per_s": {"kT = 2 eV": 2.4e-15, "kT = 3 eV": 1.2e-14, "kT = 5 eV": 5.1e-14, "kT = 10 eV": 2.1e-13}, "agreement": "Its first level, at 6.58 eV, is within 1% of ωB97M-V's vertical ionisation energy. Its peak is 21% above that on Hartree–Fock's levels, and its rate at kT = 3 eV is 77% above theirs."}, "in_ωB97M-V": {"dipole_moment_D": 0.86, "mean_polarisability_Å³": 16.8}, "atoms_in_ωB97X-D3(BJ)_Å": "Ru 0.000 0.000 0.000; C -2.562 -3.225 -0.914; C -1.993 -1.828 -0.845; O -0.895 -1.734 -0.198; C -2.676 -0.767 -1.472; C -2.312 0.594 -1.527; C -3.195 1.573 -2.263; O -1.269 1.112 -1.000; H -2.734 -3.599 0.107; H -1.828 -3.895 -1.388; H -3.504 -3.265 -1.477; H -3.604 -1.032 -1.981; H -4.078 1.091 -2.701; H -2.614 2.059 -3.061; H -3.521 2.363 -1.568", "notes_on_the_results": {"doubts": ["The quartet of Ru(acac) lies too close to its doublet to be sure of its spin."]}, "run_times": ["ωB97X-D3(BJ) relaxations of a neutral species, with its vibrations, and its single points in four functionals and with spin–orbit coupling, and its ions at that structure, its Hartree–Fock orbitals and its dipole in small fields, in PySCF (15 atoms): 1,783 s on 8 vCPUs (AMD EPYC).", "ωB97X-D3(BJ) single points of a neutral and its cation, with the neutral's Hartree–Fock orbitals and G0W0 levels, in PySCF (15 atoms): 259 s on 8 vCPUs (Intel Xeon)."]}